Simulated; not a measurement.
{"formula": "NaBa3Os2O9", "space_group": "P6_3/mmc", "property": "orbital make-up of the electronic states", "method": {"name": "r²SCAN, with Löwdin's projections of the states", "program": "our DFT code", "known_error": "In our tests on 61 crystals, our DFT code and VASP agreed within 0.05 eV on a centre and 1 point on a share nine times in ten, but another choice of orbitals often changes a share by 10 to 60% of itself, and typically moves a centre by 0.1 eV, or by 0.3 for an early metal's d and 0.7 for a metal's p."}, "notes": ["Our DFT code projects the states on free atoms' orbitals, made orthogonal by Löwdin's method, and our own script averages over energy, so counts and shares are approximate.", "A shell's centre is the mean energy of the middle 80% of its filled states, over all its element's atoms, and its marks are the means around their 10% and 90% points. Its count includes its share of the bonds, so a formally empty shell has one too.", "What a shell has below the lowest energy that is counted, as in the 2s bands of N, O and F, is left out, so its count can be short.", "Energies are from the Fermi level, and states are counted down to −12 eV, or −17 for Ba 5p. A shell may have gaps between its marks, so its centre is a mean and needn't be a level. Weight in a distant band can pull a mark far out, and the centre too.", "Densities of states are of both spins, and are converged to about 5%, except beside narrow peaks and in dips. Those at the Fermi level are averaged over about 0.1 eV, so beside a steep edge they take in its tail.", "The rest of the states lies in shells that aren't named, such as most elements' outer s, or in no orbital, as between the atoms. Most metals' empty p shells aren't projected on, so their neighbours' counts and shares take in part of that weight.", "The empty d shell of Ba is projected on for the shares, and not for the counts.", "The d shell of Ba is wide enough to take in part of the neighbours' states, so its weight at the Fermi level can be too high.", "These states are calculated without spin–orbit coupling, which would split Ba 5p and Os 5d.", "The remaining notes are on the crystal's structure and ground state.", "A real form can lie above another if it is made at high pressure or temperature. DFT can also misrank two forms, as r²SCAN puts rutile above anatase, and hcp Co above bcc.", "Without a U, r²SCAN can turn an insulating oxide or halide with moments into a metal.", "The magnetic orders were compared without spin–orbit coupling, which is strong on Os, and can change which is lowest.", "r²SCAN can give a metal moments that are too large, or that the real one lacks, and can choose the wrong order."], "caution": "The crystal's structure or ground state is in some doubt; see the notes after the results.", "values": {"filled_shells": {"Ba 5p": {"electrons_per_atom": 5.9, "centre_eV": -12.18, "lower_mark_eV": -12.4, "upper_mark_eV": -11.4}, "Os 5d": {"electrons_per_atom": 5.2, "centre_eV": -5.22, "lower_mark_eV": -7.1, "upper_mark_eV": -0.3}, "O 2p": {"electrons_per_atom": 5.0, "centre_eV": -3.63, "lower_mark_eV": -6.4, "upper_mark_eV": -1.7}}, "states_at_the_fermi_level_per_eV_per_atom": 0.31, "mean_states_per_eV_per_atom_in_ranges_from_the_fermi_level": {"−1.5 to 0 eV": 0.22, "−0.3 to 0 eV": 0.54, "0 to 0.3 eV": 0.22, "0 to 1.5 eV": 0.27}, "shares_at_the_fermi_level_percent": {"O 2p": 49, "Os 5d": 45, "Ba 5d": 4, "the rest": 3}, "states_at_the_fermi_level_per_eV_per_atom_of_its_element": {"Ba 5d": 0.059, "Os 5d": 1.05, "O 2p": 0.26}}, "structure": {"cell": {"a": 5.9, "c": 14.281}, "sites": [["Na", "2a", 0, 0, 0], ["Ba", "2b", 0, 0, 0.25], ["Ba", "4f", "1/3", "2/3", 0.0883], ["Os", "4f", "1/3", "2/3", 0.6624], ["O", "6h", 0.5082, 0.0164, 0.25], ["O", "12k", 0.18, 0.36, 0.5913]], "relaxed_in": "r²SCAN", "starting_structure": "a measured one from the Crystallography Open Database"}, "ground_state": {"method": "r²SCAN", "program": "our DFT code", "energy_above_hull_meV_per_atom": 14, "magnetic_order": "ferromagnetic"}, "notes_on_the_results": {"notes": ["Within 1.5 eV of the Fermi level the density of states, per eV and atom and averaged over about 0.1 eV, is highest (0.64) at +1.05 eV. It stays above half of that from +0.88 to +1.43 eV. Unaveraged, it is under 0.002, as in a gap or a very light band, from about +0.33 to +0.88 eV.", "The remaining notes are on the crystal's structure and ground state.", "The crystal lies 14 meV per atom above another structure of this formula, one from Alexandria in space group P-3m1.", "The Os ions lie on a symmetry axis and, by a rough count from the net moment, may have their d level partly filled. Uniform strains that split it led to no clearly lower state, but no run started from a Jahn–Teller distortion that alternates from ion to ion. So r²SCAN could have missed a gap that needs such a distortion, or an order of the orbitals or charges.", "The ground state's Fermi level lies about 0.3 eV below a gap of about 0.6 eV, with 2 holes between them for every 30 atoms.", "Spin–orbit coupling takes the ground state's density of states at the Fermi level from 0.31 to 0.38 per eV per atom."]}, "run_times": {"this_property": ["Our DFT code, r²SCAN single point with density of states, 2 runs (30 atoms, 147 k-points, 845-point k-mesh for the density of states, spin-polarised): 70 to 92 s each on 16 vCPUs (AMD EPYC).", "Of these, the runs added for the analysis of the shells (methods run: r²SCAN) used 19 vCPU-minutes.", "Of these, the runs added for the analysis of the Fermi level (methods run: r²SCAN) used 25 vCPU-minutes.", "A calculation may also rest on runs that weren't added for it."]}}